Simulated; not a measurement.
{"formula": "Li7NbO6", "space_group": "R3", "property": "point defect", "of": {"defect": "Nb on Li's site", "site": ["Li", "3a", 0, 0, 0]}, "method": {"name": "HSE06 supercell at one k-point, with the atoms held where r²SCAN left them after a search in PBEsol, and corrected for its size", "program": "VASP 6.6.1, with our DFT code for the band gap and the permittivities, and pydefect 0.10.1 for the correction"}, "notes": ["Only the nearest neighbours are listed, so longer bonds may be left out.", "The remaining notes are on the crystal's structure and ground state.", "In a wide-gap oxide of Ti, V, Nb, Ta, Mo or W, the gap in r²SCAN is typically 0 to 15% below the measured edge of absorption, by our tests."], "caution": "Some of these results are doubtful; see the notes after them.", "values": {"host_band_gap_eV": 5.36, "stable_charges": [4, 3, 2, 1, 0, -1, -2], "transition_levels": [{"charges": "+4/+3", "above_valence_band_eV": 2.37, "below_conduction_band_eV": 2.99}, {"charges": "+3/+2", "above_valence_band_eV": 3.2, "below_conduction_band_eV": 2.17}, {"charges": "+2/+1", "above_valence_band_eV": 3.52, "below_conduction_band_eV": 1.84}, {"charges": "+1/0", "above_valence_band_eV": 4.13, "below_conduction_band_eV": 1.23}, {"charges": "0/-1", "above_valence_band_eV": 4.44, "below_conduction_band_eV": 0.93}, {"charges": "-1/-2", "above_valence_band_eV": 5.14, "below_conduction_band_eV": 0.23}]}, "structure": {"cell": {"a": 5.516, "c": 14.576}, "sites": [["Li", "3a", 0, 0, 0], ["Li", "9b", 0.0065, 0.3886, 0.4619], ["Li", "9b", 0.0151, 0.7278, 0.5645], ["Nb", "3a", 0, 0, 0.3477], ["O", "9b", 0.0486, 0.6771, 0.095], ["O", "9b", 0.0549, 0.3531, 0.932]], "relaxed_in": "r²SCAN", "starting_structure": "a calculated one from the Materials Project"}, "ground_state": {"method": "r²SCAN", "program": "our DFT code", "energy_above_hull_meV_per_atom": 39, "magnetic_order": "none"}, "notes_on_the_results": {"notes": ["The perfect crystal gains by a distortion that a defect or a carrier set off in another calculation, so it is probably unstable at 0 K, and these numbers are for the undistorted form.", "Charges from +4 to −2 were calculated, in a supercell of 84 atoms whose images lie 9.7 Å apart. There, at one mean-value k-point, away from Γ, VASP relaxed 29 defect structures with PBEsol, and then, with r²SCAN, the best at each charge that the defect held. A relaxation stops, often at its first step in the second functional, once it is predicted to gain under 4 meV more in the first or 8 meV in the second, and that gain is counted. One that runs out of steps may have up to 50 meV left. The size correction (after Kumagai and Oba) uses a static permittivity of 12.5 to 15.8 by axis. Of two sites it is on the one that is lowest at a charge of +4, by 0.41 eV in PBEsol. Its other charges were started only there, and on another site its levels may differ.", "VASP then ran HSE06 on seven of the defect's structures and on the perfect cell, with the atoms held. Those are the states that were stable in r²SCAN or might become so, with any other spin that lay lowest in PBEsol but that neither of the two could hold, and the hybrid hasn't tested any other charge. The valence-band top is the perfect cell's highest level, moved by r²SCAN's step from its k-point to the true top, and the gap of 5.4 eV is HSE06's by our DFT code.", "As the Fermi level rises through the gap, the defect's charge goes from +4 to +3, then +2, then +1, then 0, then −1, then −2. (+4/+3) lies 2.37 eV above the valence-band top and 2.99 eV below the conduction-band bottom. (+3/+2) lies 3.20 eV above the valence-band top and 2.17 eV below the conduction-band bottom. (+2/+1) lies 3.52 eV above the valence-band top and 1.84 eV below the conduction-band bottom. (+1/0) lies 4.13 eV above the valence-band top and 1.23 eV below the conduction-band bottom. (0/−1) lies 4.44 eV above the valence-band top and 0.93 eV below the conduction-band bottom. (−1/−2) lies 5.14 eV above the valence-band top and 0.23 eV below the conduction-band bottom.", "Counting from the valence-band top, the study from r²SCAN's energies, in the same gap, has (+4/+3) at 2.52 eV; (+3/+2) at 3.13 eV; (+2/+1) at 3.50 eV; (+1/0) at 4.09 eV; (0/−1) at 4.45 eV; (−1/−2) at 5.01 eV.", "At a charge of +4, it has 6 O at 1.99 to 2.07 Å, where Li had 6 O at 2.07 to 2.37 Å and 3 Li at 2.45 Å (of which 3 Li are now 2.73 Å away). At a charge of +3, with one unpaired electron and 86% of the atoms' spin on one Nb, it has 6 O at 2.01 to 2.22 Å, where Li had 6 O at 2.07 to 2.37 Å and 3 Li at 2.45 Å (of which 3 Li are now 2.70 to 2.73 Å away). At a charge of +2, it has 6 O at 2.01 to 2.30 Å, where Li had 6 O at 2.07 to 2.37 Å and 3 Li at 2.45 Å (of which 3 Li are now 2.67 to 2.78 Å away). At a charge of +1, with one unpaired electron and 74% of the atoms' spin on one Nb, it has 6 O at 2.08 to 2.31 Å and 1 Li at 2.62 Å, where Li had 6 O at 2.07 to 2.37 Å and 3 Li at 2.45 Å (of which 2 Li are now 2.78 Å away), and lies 0.3 Å off the site. At a charge of 0, it has 6 O at 2.07 to 2.31 Å, where Li had 6 O at 2.07 to 2.37 Å and 3 Li at 2.45 Å (of which 3 Li are now 2.67 to 2.81 Å away), and lies 0.3 Å off the site.", "It didn't settle on every site, so a lower one may have been missed. Where Nb has a partly filled d or f shell, its levels are less sure, since its structures and spins come from semilocal functionals, and a hybrid too can misplace such a shell. That near the conduction-band bottom, and at so high a charge, (−1/−2) may not lie in the gap at all, given the error of the correction for the cell's size.", "In the study in r²SCAN, the last electron at a charge of −1 and −2 is bound hardly more deeply, if at all, than one that traps itself in the perfect crystal, which gains 0.83 eV with its self-interaction avoided. So it may belong or pass to the host, and those charges may not be stable. In such a compound of Nb, HSE06's gap may be too wide as well as too narrow, and the levels' depths err with it."], "on_the_method": {"known_error": "This sort of defect wasn't checked systematically, but donors' levels deeper than 0.1 eV were 0.3 eV from measured ones on average, and anion vacancies' 0.5 eV."}}, "run_times": {"this_property": ["Our DFT code, r²SCAN single point (14 atoms, 4×4×4 k-mesh): 5 s on 4 vCPUs (Intel Xeon Platinum 8124M).", "Our DFT code, HSE06 single point with band energies (14 atoms, 50 k-points, bands at 4 k-points): 50 s on 16 vCPUs (Intel Xeon).", "Our DFT code, r²SCAN single point with band energies (14 atoms, 196 k-points, bands at 4 k-points): 6 s on 4 vCPUs (AMD EPYC 9R45).", "Our DFT code, r²SCAN DFPT Γ-point phonons, permittivity and Born charges with their ground state (14 atoms, 4×4×4 k-mesh, further k-points of its own for the field's response): 20 s on 16 vCPUs (AMD EPYC).", "pydefect, finite-size charge corrections, 35 runs: 1 to 3 s each on 4 vCPUs, summing to 77 s.", "Its runs, timed or not, include those on the perfect crystal, and the semilocal search for the defect's structures."]}}